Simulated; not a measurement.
{"formula": "Ca3PtCu", "space_group": "Pmmn", "property": "relaxed structure and formation energy", "method": {"name": "r²SCAN", "program": "our DFT code", "known_error": "On alloys and other crystals with few anions or none in our tests, it missed measured formation enthalpies by 0.05 eV per atom and volumes by 1.5% on average. Its competing phases and elements may have used any of our builds. Put on one zero, their energies agreed within 0.13 meV per atom in nine of ten, but about one magnetic run in fifty ended in another state."}, "notes": ["A learned potential took the relaxation's first steps, and DFT finished it. No distortion of lower symmetry was looked for, except any that an order of spins or orbitals brings, so the crystal may be unstable against one.", "The values with spin–orbit coupling rest on a further run, with no atom moved. All the others leave it out. In our tests on six compounds, our DFT code and VASP differed by 0.01 eV per atom on average in the coupling's effect on the formation energy.", "The hull is built from a list of measured and predicted phases of these elements, in the same method. Most of those were relaxed by a learned potential and then loosely by DFT, which in a few left the potential's cell as it was.", "In our tests the cohesive energies of 22 transition metals missed by 0.4 eV per atom on average, and a compound carries its elements' errors in proportion.", "The states at the Fermi level are averaged over about 0.1 eV.", "A label such as Ca1 counts that element's sites, in the structure's order.", "The formation energy is relative to fcc Ca, fcc Pt and fcc Cu.", "Our list of phases has no other structure of this formula, so none was compared."], "structure": {"origin_choice": 2, "cell": {"a": 4.299, "b": 9.099, "c": 6.574}, "sites": [["Ca", "2a", 0.25, 0.25, 0.2337], ["Ca", "4e", 0.25, 0.0536, 0.7236], ["Pt", "2b", 0.25, 0.75, 0.4636], ["Cu", "2b", 0.25, 0.75, 0.0829]], "relaxed_in": "r²SCAN", "before_relaxation": {"source": "a calculated one from the Alexandria database", "space_group": "Pmmn", "origin_choice": 2, "cell": {"a": 4.371, "b": 9.105, "c": 6.569}, "sites": [["Ca", "2a", 0.25, 0.25, 0.2325], ["Ca", "4e", 0.25, 0.053, 0.7227], ["Pt", "2b", 0.25, 0.75, 0.4671], ["Cu", "2b", 0.25, 0.75, 0.0802]]}}, "values": {"formation_energy_eV_per_atom": -0.477, "energy_above_hull_meV_per_atom": 73, "cohesive_energy_eV_per_atom": 3.64, "band_gap_eV": 0.0, "states_at_fermi_level_per_eV_per_atom": 0.49, "unenhanced_sommerfeld_coefficient_mJ_per_K2_per_mol_of_atoms": 1.16, "density_g_per_cm3": 4.89, "volume_Å3_per_atom": 25.72, "magnetic_order": "none", "formation_energy_with_spin_orbit_eV_per_atom": -0.459, "band_gap_with_spin_orbit_eV": 0.0, "states_at_fermi_level_with_spin_orbit_per_eV_per_atom": 0.5, "dimensions_of_bonding": 3, "is_polar": false, "nearest_neighbours_Å": {"Pt–Cu": 2.5, "Ca–Pt": 2.93}, "neighbours": {"Ca1": "2 Pt at 2.93 Å, 2 Cu at 2.99 Å and 8 Ca (4 at 3.51, 2 at 3.68 and 2 at 3.80 Å)", "Ca2": "3 Pt (2 at 3.05 and 1 at 3.25 Å), 3 Cu (2 at 3.07 and 1 at 3.63 Å) and 7 Ca at 3.51 to 3.80 Å", "Pt": "1 Cu at 2.50 Å and 8 Ca (2 at 2.93, 4 at 3.05 and 2 at 3.25 Å)", "Cu": "1 Pt at 2.50 Å and 8 Ca (2 at 2.99, 4 at 3.07 and 2 at 3.63 Å)"}, "lowest_mixture_of_other_formulas": [{"formula": "Ca5Pt2", "space_group": "C2/c", "share_of_atoms": 0.7, "formation_energy_eV_per_atom": -0.738, "structure_is_from": "the Materials Project"}, {"formula": "CaCu5", "space_group": "P6/mmm", "share_of_atoms": 0.15, "formation_energy_eV_per_atom": -0.115, "structure_is_from": "the Materials Project"}, {"formula": "CaCu", "space_group": "P2_1/m", "share_of_atoms": 0.15, "formation_energy_eV_per_atom": -0.108, "structure_is_from": "the Materials Project"}], "energy_above_that_mixture_meV_per_atom": 73}, "notes_on_the_results": {"notes": ["No lower state came from starting with parallel spins."]}, "run_times": {"relaxation_and_ground_state": ["The learned potential PET-MAD, first guess at the structure, which DFT may not use (10 atoms): 12 s on 4 vCPUs (AMD EPYC).", "Our DFT code, r²SCAN single point, 5 runs (10 atoms): from 9 s (120 k-points, light settings) to 29 s (360 k-points) on 4 vCPUs (AMD EPYC), summing to 1.7 min.", "Our DFT code, r²SCAN relaxation, 2 runs (10 atoms): 8 s (144 k-points, 4 steps) and 19 s (360 k-points, 5 steps) on 16 vCPUs (AMD EPYC).", "Our DFT code, r²SCAN single point with band energies (10 atoms, 200 k-points, bands at 174 k-points): 11 s on 16 vCPUs (AMD EPYC).", "Our DFT code, r²SCAN single point with density of states (10 atoms, 108 k-points, 864-point k-mesh for the density of states): 13 s on 16 vCPUs (AMD EPYC).", "Our DFT code, r²SCAN+SOC single point with density of states (10 atoms, 108 k-points, 864-point k-mesh for the density of states): 51 s on 16 vCPUs (AMD EPYC).", "Together these used 35 vCPU-minutes."]}}